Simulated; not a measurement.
{"formula": "HfP2O7", "space_group": "Pnnm", "property": "band gap under pressure", "method": {"name": "r²SCAN, from cells of slightly less and more volume with the shape and atoms relaxed, at 0 K", "program": "dft", "known_error": "In our tests of r²SCAN on nine mostly stiff crystals without moments, the gap's dE/d ln V was on average 1.0 eV from the measured one and its dE/dP 7 meV per GPa, though a soft crystal's error per GPa can be many times that."}, "notes": ["The slopes leave out spin–orbit coupling, which can change them.", "The remaining notes are on the crystal's structure and ground state.", "The gap in r²SCAN is typically 20 to 30% too narrow, by our tests."], "caution": "Some of these results are doubtful; see the notes after them.", "values": {"gap_slope_with_pressure_meV_per_GPa": 42.8, "gap_slope_with_log_volume_eV": -6.74, "least_direct_gap_slope_with_log_volume_eV": -6.74, "hydrostatic_bulk_modulus_GPa": 157}, "structure": {"cell": {"a": 6.773, "b": 8.443, "c": 5.412}, "sites": [["Hf", "2a", 0, 0, 0], ["P", "4g", 0.1895, 0.3927, 0], ["O", "2c", 0, 0.5, 0], ["O", "4g", 0.1194, 0.223, 0], ["O", "8h", 0.1971, 0.9326, 0.268]], "relaxed_in": "r²SCAN", "starting_structure": "a guess, made by putting other elements into another crystal's structure, and relaxing or resizing it with learned potentials"}, "ground_state": {"method": "r²SCAN", "program": "dft", "energy_above_hull_meV_per_atom": 20, "band_gap_eV": 5.58, "band_gap_with_spin_orbit_eV": 5.53, "magnetic_order": "none"}, "notes_on_the_results": {"notes": ["With 2% less and more volume (steps of 0.02 in ln V), and the shape and atoms relaxed, the pressure changes by +3.29 and −3.01 GPa, which is a bulk modulus of 157 GPa. Each 1% of volume changes a by 0.33%, b by 0.30% and c by 0.36%.", "The r²SCAN gap changes by +133 meV when squeezed and by −137 meV when stretched, so dE/d ln V is −6.74 eV and dE/dP is 42.8 meV per GPa.", "The gap stays direct, so the least direct gap has nearly the same slope.", "Its elastic constants didn't settle whether the structure is mechanically stable, and these results are for it with its symmetry kept.", "The remaining notes are on the crystal's structure and ground state.", "The crystal lies 20 meV per atom above another structure of this formula, one from the Materials Project in space group P2_1/c."]}, "run_times": {"this_property": ["r²SCAN relaxation in a fixed cell, 6 runs (20 atoms, 120 k-points): from 12 s (3 steps) to 26 s (2 steps) on 16 vCPUs, summing to 2.0 min.", "r²SCAN single point with band energies, 3 runs (20 atoms, 36 k-points, bands at 47 k-points): 11 to 14 s each on 16 vCPUs (Intel Xeon), summing to 38 s.", "Together these used 42 vCPU-minutes."]}}